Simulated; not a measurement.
{"formula": "Cs3WCl7", "space_group": "P4/mbm", "property": "phonon spectrum", "method": {"name": "harmonic phonons by finite displacements in r²SCAN+U+rVV10", "program": "Our DFT code for the forces and phonopy 4.13 for the interpolation, with our own scripts for the force constants and sums", "known_error": "In our tests of r²SCAN, 11 of 136 crystals with a measured structure had an imaginary mode, and in 7 crystals whose lowest mode was at 20i to 73i cm⁻¹, VASP's lay within 9 cm⁻¹ of it."}, "notes": ["The force constants are from frozen waves at 6 distinct wavevectors, on a superlattice that is at least 14 Å across.", "The LO–TO splitting is from Born charges and ε∞ found by perturbation theory in our DFT code with PBEsol+U, on the crystal as relaxed in PBEsol+U, with a U of 6.2 eV on W, so the longitudinal modes and the highest frequency are less sure than the rest.", "The zone's boundary is listed only where a wave doubles the cell.", "The dispersion's lines are in the reciprocal axes of the conventional cell, and run from Γ up to the wave that doubles the primitive cell. A point with * is interpolated, which is least sure for the lowest branches, and can make a real mode imaginary. At ζ = 0 the longitudinal modes have their shift for that direction.", "A negative frequency is an imaginary one.", "The values leave out spin–orbit coupling.", "The remaining notes are on the crystal's structure and ground state.", "The magnetic orders were compared without spin–orbit coupling, which is strong on W, and can change which is lowest.", "r²SCAN+U+rVV10 can choose the wrong magnetic order, or give one to a crystal that really has none."], "caution": "Some of these results are doubtful; see the notes after them.", "values": {"has_imaginary_modes": true, "most_imaginary_frequency_cm-1": -22, "most_imaginary_at": "M", "highest_frequency_cm-1": 352, "optical_frequencies_at_gamma_cm-1": [27, 27, 28, 31, 34, 35, 35, 37, 42, 42, 47, 57, 57, 59, 59, 60, 62, 62, 65, 66, 71, 72, 72, 77, 78, 78, 80, 83, 83, 83, 83, 89, 90, 118, 120, 120, 123, 123, 132, 141, 141, 143, 147, 155, 155, 156, 163, 163, 164, 182, 183, 288, 288, 293, 294, 294, 302, 305, 306, 323, 323, 349, 352], "frequencies_at_zone_boundary_cm-1": {"M": [-22, -22, 15, 15, 31, 31, 34, 34, 39, 39, 41, 41, 47, 47, 57, 57, 59, 59, 62, 62, 63, 63, 68, 68, 73, 73, 77, 77, 77, 77, 82, 82, 90, 90, 97, 97, 120, 120, 123, 123, 125, 125, 141, 141, 144, 144, 157, 157, 161, 161, 164, 164, 183, 183, 288, 288, 295, 295, 298, 298, 306, 306, 328, 328, 351, 351], "A": [7, 7, 35, 35, 37, 37, 38, 38, 38, 38, 48, 48, 49, 49, 50, 50, 54, 54, 58, 58, 72, 72, 72, 72, 75, 75, 78, 78, 80, 80, 84, 84, 95, 95, 102, 102, 120, 120, 121, 121, 133, 133, 144, 144, 145, 145, 154, 154, 162, 162, 168, 168, 179, 179, 289, 289, 296, 296, 299, 299, 314, 314, 323, 323, 349, 349], "X": [10, 10, 26, 26, 26, 26, 37, 37, 38, 38, 39, 39, 43, 43, 51, 51, 57, 57, 60, 60, 67, 67, 73, 73, 73, 73, 75, 75, 78, 78, 83, 83, 90, 90, 92, 92, 120, 120, 124, 124, 125, 125, 141, 141, 145, 145, 157, 157, 161, 161, 163, 163, 183, 183, 288, 288, 294, 294, 306, 306, 308, 308, 325, 325, 351, 351], "R": [23, 23, 30, 30, 34, 34, 37, 37, 42, 42, 42, 42, 52, 52, 54, 54, 56, 56, 59, 59, 71, 71, 74, 74, 75, 75, 78, 78, 78, 78, 83, 83, 92, 92, 104, 104, 120, 120, 121, 121, 133, 133, 145, 145, 145, 145, 154, 154, 161, 161, 168, 168, 180, 180, 290, 290, 298, 298, 304, 304, 306, 306, 324, 324, 349, 349], "Z": [25, 25, 34, 34, 34, 34, 35, 36, 40, 40, 47, 47, 48, 48, 50, 52, 52, 53, 61, 62, 66, 66, 71, 73, 73, 76, 76, 77, 77, 83, 83, 89, 95, 95, 101, 112, 120, 120, 120, 121, 126, 140, 143, 145, 145, 148, 152, 152, 162, 162, 166, 169, 178, 180, 289, 289, 292, 298, 298, 301, 312, 312, 317, 335, 347, 351]}, "dispersion_cm-1": {"(ζ, 0, 0)": {"ζ = 0": [0, 0, 0, 27, 28, 30, 31, 34, 35, 37, 37, 42, 42, 47, 57, 57, 59, 59, 60, 62, 62, 65, 66, 71, 72, 73, 77, 78, 80, 82, 83, 83, 83, 89, 90, 96, 118, 119, 120, 123, 124, 132, 141, 141, 143, 147, 155, 156, 157, 163, 164, 166, 182, 183, 288, 288, 293, 294, 302, 305, 307, 311, 323, 328, 349, 352], "ζ = 1/4*": [14, 14, 15, 18, 25, 31, 33, 33, 37, 38, 40, 43, 43, 43, 54, 56, 57, 57, 60, 63, 64, 64, 70, 73, 73, 73, 76, 77, 78, 81, 82, 83, 87, 89, 90, 95, 120, 120, 120, 123, 124, 130, 141, 141, 144, 146, 156, 157, 158, 163, 163, 165, 182, 183, 288, 288, 293, 294, 304, 305, 306, 311, 324, 327, 350, 352], "ζ = 1/2": [10, 10, 26, 26, 26, 26, 37, 37, 38, 38, 39, 39, 43, 43, 51, 51, 57, 57, 60, 60, 67, 67, 73, 73, 73, 73, 75, 75, 78, 78, 83, 83, 90, 90, 92, 92, 120, 120, 124, 124, 125, 125, 141, 141, 145, 145, 157, 157, 161, 161, 163, 163, 183, 183, 288, 288, 294, 294, 306, 306, 308, 308, 325, 325, 351, 351]}, "(ζ, ζ, 0)": {"ζ = 0": [0, 0, 0, 27, 28, 30, 31, 34, 35, 37, 37, 42, 42, 47, 57, 57, 59, 59, 60, 62, 62, 65, 66, 71, 72, 73, 77, 78, 80, 82, 83, 83, 83, 89, 90, 96, 118, 119, 120, 123, 124, 132, 141, 141, 143, 147, 155, 156, 157, 163, 164, 166, 182, 183, 288, 288, 293, 294, 302, 305, 307, 311, 323, 328, 349, 352], "ζ = 1/4*": [-13, -5, 17, 19, 28, 32, 35, 37, 38, 39, 40, 40, 41, 45, 50, 57, 57, 59, 61, 62, 63, 66, 69, 72, 72, 73, 76, 77, 77, 78, 83, 83, 89, 90, 90, 96, 120, 120, 121, 123, 124, 128, 141, 141, 144, 145, 157, 158, 158, 162, 163, 164, 183, 184, 288, 288, 293, 295, 300, 305, 306, 309, 326, 327, 350, 351], "ζ = 1/2": [-22, -22, 15, 15, 31, 31, 34, 34, 39, 39, 41, 41, 47, 47, 57, 57, 59, 59, 62, 62, 63, 63, 68, 68, 73, 73, 77, 77, 77, 77, 82, 82, 90, 90, 97, 97, 120, 120, 123, 123, 125, 125, 141, 141, 144, 144, 157, 157, 161, 161, 164, 164, 183, 183, 288, 288, 295, 295, 298, 298, 306, 306, 328, 328, 351, 351]}, "(0, 0, ζ)": {"ζ = 0": [0, 0, 0, 27, 27, 28, 31, 34, 35, 35, 38, 42, 42, 47, 57, 57, 59, 59, 60, 62, 62, 65, 66, 71, 72, 72, 77, 78, 78, 82, 83, 83, 83, 83, 89, 109, 118, 119, 120, 123, 123, 134, 141, 141, 143, 147, 155, 155, 163, 163, 164, 166, 182, 183, 288, 288, 293, 294, 294, 302, 307, 323, 323, 329, 349, 352], "ζ = 1/4*": [19, 19, 29, 29, 30, 32, 35, 35, 35, 40, 40, 45, 48, 49, 51, 51, 57, 59, 59, 62, 65, 66, 70, 70, 73, 73, 76, 76, 80, 82, 82, 84, 90, 90, 95, 110, 120, 121, 122, 122, 122, 137, 143, 143, 143, 147, 154, 154, 162, 162, 166, 167, 180, 182, 289, 289, 292, 296, 296, 301, 312, 318, 318, 332, 348, 352], "ζ = 1/2": [25, 25, 34, 34, 34, 34, 35, 36, 40, 40, 47, 47, 48, 48, 50, 52, 52, 53, 61, 62, 66, 66, 71, 73, 73, 76, 76, 77, 77, 83, 83, 89, 95, 95, 101, 112, 120, 120, 120, 121, 126, 140, 143, 145, 145, 148, 152, 152, 162, 162, 166, 169, 178, 180, 289, 289, 292, 298, 298, 301, 312, 312, 317, 335, 347, 351]}}, "density_of_states": {"bin_width_cm-1": 20, "percent_of_modes": [2, 13, 13, 15, 10, 2, 8, 9, 7, 2, 0, 0, 0, 0, 7, 6, 2, 3], "percent_imaginary": 0.8}, "mean_frequency_cm-1": null, "zero_point_energy_meV_per_atom": null, "vibrational_entropy_J_per_K_mol_atoms": null, "isochoric_heat_capacity_J_per_K_mol_atoms": null}, "structure": {"cell": {"a": 9.992, "c": 7.123}, "sites": [["Cs", "2a", 0, 0, 0], ["Cs", "4h", 0.1793, 0.6793, 0.5], ["W", "2d", 0, 0.5, 0], ["Cl", "2b", 0, 0, 0.5], ["Cl", "4g", 0.1716, 0.6716, 0], ["Cl", "8k", 0.3819, 0.8819, 0.2375]], "relaxed_in": "r²SCAN+U+rVV10 (U = 3 eV on W)", "starting_structure": "a calculated one from the Alexandria database"}, "ground_state": {"method": "r²SCAN+U+rVV10", "program": "our DFT code", "energy_above_hull_meV_per_atom": 37, "magnetic_order": "antiferromagnetic", "kind_of_order_is_decided_in_this_method": false}, "notes_on_the_results": {"notes": ["There are imaginary modes at 1 of the 6 wavevectors that were calculated. The lowest calculated mode is 22i cm⁻¹ at M. It has 65% of its kinetic energy on Cs and 35% on Cl, and moves the atoms mostly perpendicular to c. Cs moves furthest. So the crystal would probably distort at 0 K, unless zero-point motion prevents it. Heat can make such a structure stable, which harmonic phonons can't show.", "The optical frequencies at Γ are without the shift of the longitudinal modes, which takes none above the highest.", "The sums over the modes don't count as values, since they need every mode to be real. With every imaginary mode, which is 0.8% of all, taken as a real one of the same size, the sums over the zone give a mean frequency of 129 cm⁻¹, a zero-point energy of 23.9 meV per atom, and at 298 K an entropy of 44.8 and a heat capacity of 23.8 J/(K·mol of atoms). The lowest gap in the spectrum runs from 169 to 178 cm⁻¹.", "The forces are those of its calculated antiferromagnetic order at 0 K.", "The remaining notes are on the crystal's structure and ground state.", "The magnetic order is undecided, since the lowest states are too close to rank with confidence. The spins lie 7.1 Å or more apart and hardly couple, so they would be paramagnetic at all but the lowest temperatures.", "The gap in r²SCAN+U+rVV10 may be too narrow, but a U on Mo or W can also open a gap in a crystal that is really a metal."]}, "run_times": {"this_property": ["Our DFT code, r²SCAN+U+rVV10 single point, 53 runs (spin-polarised): from 44 s (22 atoms, 64 k-points) to 9.0 min (44 atoms, 32 k-points) on 16 vCPUs, summing to 4.6 h.", "Our DFT code, PBEsol+U single point, 4 runs (22 atoms, spin-polarised): from 16 s (8 k-points, light settings) to 35 s (16 k-points) on 4 vCPUs (Intel Xeon), summing to 1.7 min.", "Our DFT code, PBEsol+U single point (22 atoms, 54 k-points, spin-polarised): 19 s on 16 vCPUs (Intel Xeon).", "Our DFT code, PBEsol+U search for the lowest filling of the orbitals, 2 runs (22 atoms, 4 k-points, spin-polarised, light settings): 18 s to 2.0 min each on 4 vCPUs (Intel Xeon).", "Our DFT code, PBEsol+U relaxation (22 atoms, 16 k-points, spin-polarised, 4 steps): 24 s on 16 vCPUs (Intel Xeon).", "Our DFT code, PBEsol+U single point with band energies, 2 runs (22 atoms, 54 k-points, spin-polarised): 35 s (bands at 42 k-points) and 36 s (bands at 26 k-points) on 16 vCPUs (Intel Xeon).", "Our DFT code, PBEsol+U DFPT permittivity and Born charges with their ground state (22 atoms, 24 k-points, further k-points of its own for the field's response, spin-polarised): 3.2 min on 16 vCPUs (Intel Xeon).", "phonopy, phonon spectrum and thermal properties from given force constants (22 atoms): 3 s on 4 vCPUs (AMD EPYC).", "phonopy, phonon density of states from given force constants (22 atoms): 2 s on 4 vCPUs (AMD EPYC).", "phonopy, phonon dispersion from given force constants (22 atoms): 2 s on 4 vCPUs (AMD EPYC).", "Together these used 76 vCPU-hours."]}}